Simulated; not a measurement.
{"formula": "InF3", "space_group": "R-3c", "property": "point defect", "of": {"defect": "Zr on In's site"}, "method": {"name": "HSE06 supercell at one k-point, with the atoms held where r²SCAN left them after a search in PBEsol, and corrected for its size", "program": "VASP 6.6.1, with our DFT code for the band gap and the permittivities, and pydefect 0.10.1 for the correction"}, "notes": ["Charges from +1 to −1 were calculated, in a supercell of 64 atoms whose images lie 10.6 Å apart. There, at one mean-value k-point, away from Γ, VASP relaxed nine defect structures with PBEsol, and then, with r²SCAN, the best at each charge that the defect held. A relaxation stops, often at its first step in the second functional, once it is predicted to gain under 4 meV more in the first or 8 meV in the second, and that gain is counted. One that runs out of steps may have up to 50 meV left. The size correction (after Kumagai and Oba) uses a static permittivity of 5.8 to 6.5 by axis.", "Only the nearest neighbours are listed, so longer bonds may be left out.", "The remaining notes are on the crystal's structure and ground state.", "The gap of a halide in r²SCAN is typically 25 to 35% too narrow, by our tests."], "caution": "Some of these results are doubtful; see the notes after them.", "structure": {"cell": {"a": 5.294, "c": 14.604}, "sites": [["In", "6b", 0, 0, 0], ["F", "18e", 0.3667, 0, 0.25]], "relaxed_in": "r²SCAN", "starting_structure": "a measured one from the Crystallography Open Database"}, "values": {"host_band_gap_eV": 6.45, "stable_charges": [1, 0], "further_charges_may_be_stable": true, "transition_levels": [{"charges": "+1/0", "above_valence_band_eV": 6.26, "below_conduction_band_eV": 0.19, "kind": "shallow donor"}]}, "ground_state": {"method": "r²SCAN", "program": "our DFT code", "energy_above_hull_meV_per_atom": 0, "magnetic_order": "none"}, "notes_on_the_results": {"notes": ["VASP then ran HSE06 on two of the defect's structures and on the perfect cell, with the atoms held. Those are the states that were stable in r²SCAN or might become so, with any other spin that lay lowest in PBEsol but that neither of the two could hold, and the hybrid hasn't tested any other charge. The valence-band top is the perfect cell's highest level, moved by r²SCAN's step from its k-point to the true top, and the gap of 6.5 eV is HSE06's by our DFT code.", "As the Fermi level rises through the gap, the defect's charge goes from +1 to 0. (+1/0) is shallow: no deeper state of its electron was found, and a hydrogen-like model with a calculated band mass of 0.5 free-electron masses binds it by roughly 0.19 eV. No negative state was found to be stable in the gap (but no starting structure put a second electron into the first one's distortion).", "Counting from the valence-band top, the study from r²SCAN's energies, in the same gap, has (+1/0) at 6.18 eV. That study's energy at a charge of 0 isn't plain r²SCAN's, whose self-interaction tends to spread a carrier. The trapped electron's energy is taken from its orbital, as calculated in the same structure without that carrier. Not all of that study's levels are settled.", "At a charge of +1, it has 6 F at 2.02 Å, where In had 6 F at 2.08 Å.", "Where Zr has a partly filled d or f shell, its levels are less sure, since its structures and spins come from semilocal functionals, and a hybrid too can misplace such a shell. At a charge of −1 the extra electrons spread widely from each of the search's usual starting structures that settled in PBEsol, whose conduction band lies too low. So three distorted starting structures were relaxed again at a k-point where that band lies 0.56 eV higher. None gave a settled structure with those electrons localised in the gap. A DX centre isn't ruled out.", "A shallow level's depth isn't the hybrid's own, since the model takes its mass and permittivity from the study in r²SCAN. HSE06 often makes so wide a gap too narrow, by a few tenths of an eV or, in the widest, by over 2 eV, so levels may lie further from one edge or both than is given, and one just inside the true gap may be missed."], "on_the_method": {"known_error": "Twenty donors' levels were 0.13 eV from measured ones on average, but the eight deeper than 0.1 eV were 0.3 off and the worst 1.2."}}, "run_times": {"this_property": ["Our DFT code, r²SCAN single point (8 atoms, 108 k-points): 9 s on 4 vCPUs (Intel Xeon Platinum 8375C).", "Our DFT code, HSE06 single point with band energies (8 atoms, 50 k-points, bands at 2 k-points): 12 s on 16 vCPUs (AMD EPYC).", "Our DFT code, r²SCAN single point with band energies (8 atoms, 196 k-points, bands at 4 k-points): 7 s on 4 vCPUs (AMD EPYC).", "Our DFT code, r²SCAN DFPT Γ-point phonons, permittivity and Born charges with their ground state (8 atoms, 108 k-points, further k-points of its own for the field's response): 16 s on 16 vCPUs (AMD EPYC).", "pydefect, finite-size charge corrections, 13 runs: 2 to 3 s each on 4 vCPUs, summing to 38 s.", "Its runs, timed or not, include those on the perfect crystal, and the semilocal search for the defect's structures."]}}